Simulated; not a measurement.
{"formula": "Sc4Co3Ag", "space_group": "P4/mmm", "property": "plasma frequency and Fermi velocity", "method": {"name": "r²SCAN", "program": "The DFT code and BoltzTraP2 26.3.1", "known_error": "In our tests on 28 metals, its plasma frequencies missed the measured ones by 13% in the median and were mostly too high, most of all in the magnets Fe and FeSn, at 1.7 and 2.6 times the measured."}, "notes": ["BoltzTraP2 interpolated the bands from 578 irreducible k-points. The sums over the Fermi surface are at 300 K, without spin–orbit coupling. The plasma frequency is Drude's, unscreened. All electrons are taken to have one mean free path λ, which isn't calculated. Correlations that make electrons heavier are left out.", "These are the figures of the magnetic order that is given, and can change much with that order.", "The remaining notes are on the crystal's structure and ground state.", "r²SCAN puts the magnetic metals Cr, Fe and Co too low in energy beside many of their compounds, so one that has been made can seem unstable, most of all where that element is among its competing phases.", "r²SCAN can give a metal moments that are too large, or that the real one lacks, and can choose the wrong order."], "structure": {"cell": {"a": 3.163, "c": 13.334}, "sites": [["Sc", "2g", 0, 0, 0.1167], ["Sc", "2g", 0, 0, 0.3496], ["Co", "1c", 0.5, 0.5, 0], ["Co", "2h", 0.5, 0.5, 0.239], ["Ag", "1d", 0.5, 0.5, 0.5]], "relaxed_in": "r²SCAN", "starting_structure": "a guess, made by putting other elements into another crystal's structure, and relaxing or resizing it with learned potentials"}, "values": {"plasma_frequency_eV": 3.29, "rms_fermi_velocity_1e5_m_per_s": 4.28, "resistivity_times_mean_free_path_1e-16_ohm_m2": 21.4, "lowest_plasma_frequency_eV": 1.15, "highest_plasma_frequency_eV": 3.95, "resistivity_times_mean_free_path_along_best_axis_1e-16_ohm_m2": 15.3, "resistivity_times_mean_free_path_along_worst_axis_1e-16_ohm_m2": 103}, "ground_state": {"method": "r²SCAN", "program": "dft", "energy_above_hull_meV_per_atom": 1, "magnetic_order": "antiferromagnetic"}, "notes_on_the_results": {"notes": ["The plasma frequency is 3.95 eV in the ab plane and 1.15 along c, with a root mean square of 3.29. On their own k-mesh, these sums have 0.38 states per eV and atom at the Fermi level.", "The resistivity times λ is 15.3 × 10⁻¹⁶ Ω m² in the ab plane and 103 along c, with a harmonic mean of 21.4."]}, "run_times": {"this_property": ["r²SCAN single point with band energies, 8 runs (16 atoms, 338 k-points, spin-polarised): from 41 s (bands at 49 k-points) to 80 s (bands at 320 k-points) on 16 vCPUs (AMD EPYC), summing to 8.2 min.", "BoltzTraP2, band interpolation and Boltzmann transport, 4 runs (16 atoms, 18 bands): from 7 s (108 irreducible k-points) to 10 s (578 irreducible k-points) on 4 vCPUs (AMD EPYC), summing to 32 s.", "Together these used 2.2 vCPU-hours."]}}